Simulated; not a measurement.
{"fragment": "SiF2N(CH3)2", "formula": "SiC2H6NF2", "face": "C49-TiSi₂(021)", "about": "Part of a network of reactions for the thermal atomic layer deposition of TiSi2 on itself. The slab was cut from the crystal at rev-vdW-DF2's lattice (a = 3.537, b = 13.585, c = 3.572 Å), and is 8.6 Å thick, with its lowest 56% of atoms held and Si outermost. In rev-vdW-DF2 it had the lowest surface energy, by only 0.1%, of 34 endings of 9 low-index faces that aren't polar, each in its smallest cell, at chemical potentials midway between those of the film's equilibria with its two neighbouring solids. In rev-vdW-DF2's tests of this slab with Cl, CO and an adatom, a finer k-mesh than the energies' moved an energy of adsorption by up to 0.010 eV (0.7%), a wider cell (where the site was the same) by 0.01 eV (0.8%), and more held layers by 0.04 eV (3.3%), where the percentages are of those energies' mean size. By rev-vdW-DF2's static energies this ending would take up more Si even at the film's Si-poor limit, so a lone fragment here binds to a face that would probably be partly covered. The solid TiSi2 of a cycle's reactions is the usual form, against which this one's static energy is -0.015 eV an atom in rev-vdW-DF2. The film is taken to be this form of the crystal, though it may grow in another, or be amorphous.", "method": "Plane-wave PAW DFT. rev-vdW-DF2 made the structures and vibrations, from starts that learned potentials proposed, and r²SCAN+rVV10, optB88-vdW and RPBE are single points on those structures. optB88-vdW is close kin to rev-vdW-DF2, so their agreement shows little, and RPBE has no dispersion, so it binds large fragments too weakly. A star marks what is adsorbed. Each fragment is alone in its cell on a clean face, where a film that grows is crowded and rough. Energies are electronic, with no zero-point energy unless they say so. The slab is Ti30Si60, with its lowest 50 atoms held, in a cell of 1.36 nm² by 25 Å, with a dipole correction. Its k-mesh is 2×2 shifted for structures and 3×3 for energies, which are extrapolated from a Gaussian smearing of 0.2 eV. Each energy had a search for lower electronic states. rev-vdW-DF2's also tested for a magnet, and the other methods have spin only where it found one. Free molecules and solids were relaxed in rev-vdW-DF2 too, in cells and meshes of their own, and each method has one cutoff for them and the slab. Atoms count as bonded within 1.22 times the sum of their covalent radii plus 0.1 Å, and hollows of different stacking aren't told apart. Wavenumbers are with the slab held still, so by the reduced mass the stretch of a bond to one of its atoms is too low, by up to about half where that atom is much the lighter.", "search": "The learned potential PET-MAD relaxed 112 starts, which were made by docking it at random sites. It then tried 96 changes to the lowest. Another learned potential relaxed 144 more starts. DFT relaxed 5 of the proposed structures.", "known_errors": ["Against 9 binding energies of H, O and small molecules on Ru, Rh and Ir, derived from measurements, the mean absolute error was 0.33 eV (29% of the mean size) in rev-vdW-DF2, 0.49 (43%) in r²SCAN+rVV10, 0.33 (29%) in optB88-vdW and 0.29 (25%) in RPBE. In rev-vdW-DF2, all of them were too strong. RPBE's error is mostly that of NH₃ and two alkanes, which it binds too weakly or not at all. In rev-vdW-DF2, 7 differences between them of over 0.2 eV (0.61 on average) were 25% off, and 100% had the right sign. So rev-vdW-DF2 missed our pass mark (0.2 eV and 25%, with differences under 50% off and 85% right in sign). Trends between faces are barely tested. No measured case had a halogen, a precursor or a large ligand, or was on Mo or a compound.", "A random 75 early fragments were searched again, about three times as hard and from another seed. In rev-vdW-DF2 that found a state over 0.1 eV lower (3% of a mean formation energy) in 6 of them, by at most 0.8 eV. The larger ones among them had had about 50 to 65 starts on PET-MAD, where later ones have 112."], "first_starts_that_became_something_else_on_PET-MAD": {"SiFN(CH3)2* + F*": 8}, "formation_energy_eV": {"reaction": "2 CH4(g) + NH3(g) + SiH4(g) + 2 HF(g) → SiF2N(CH3)2* + 5.5 H2(g)", "rev-vdW-DF2": -2.13, "r²SCAN+rVV10": -2.12, "optB88-vdW": -2.27, "RPBE": -0.19, "range": "2.08 eV, 124% of their mean size (0.15 eV without RPBE)", "signs": "agree"}, "in_rev-vdW-DF2": {"bonded": "N to 1 Si; Si to 1 Si and 1 Ti", "bonds_to_the_slab_Å": {"N5–Si(s)": [1.96], "Si10–Ti(s)": [2.56], "Si10–Si(s)": [2.77]}, "own_bonds_Å": {"C1–N5": 1.49, "N5–C6": 1.49, "N5–Si10": 1.91, "Si10–F11": 1.63, "Si10–F12": 1.62}, "bader_charge_e": -0.64, "bader_charges_e": {"C1": 0.27, "N5": -1.5, "C6": 0.28, "Si10": 1.86, "F11": -0.88, "F12": -0.86}, "work_function_eV": {"clean": 4.95, "with_it": 4.63}, "d_band_centre_of_the_bonded_atoms_when_clean_eV": 1.01, "largest_move_of_a_slab_atom_Å": 0.17, "poses_and_their_eV_above_it_on_the_structures_mesh": [["N to 1 Si; Si to 1 Si and 1 Ti", 0.0], ["N to 1 Si; Si to 2 Si and 1 Ti", 0.09], ["N to 1 Si; Si to 1 Si", 0.17]], "structure_Å": "C1 0.00 0.00 2.27; H2 0.09 0.22 3.34; H3 -0.42 -1.01 2.12; H4 1.00 0.05 1.81; N5 -0.90 1.01 1.65; C6 -2.19 1.01 2.39; H7 -2.01 1.28 3.44; H8 -2.64 0.00 2.34; H9 -2.89 1.73 1.95; Si10 -0.02 2.70 1.43; F11 -1.20 3.62 2.07; F12 1.03 2.64 2.67; Si(s) -1.04 0.79 -0.30; Ti(s) 0.73 2.85 -1.01"}, "run_times": ["a search for a fragment's poses with the learned potential PET-MAD (102 atoms): 723 s on 16 vCPUs (AMD EPYC).", "relaxations with a learned potential, and not DFT (102 atoms): 27 s on one shared H100.", "rev-vdW-DF2 relaxation of a slab, 6 runs (90 to 102 atoms): 52 to 457 s each on 16 vCPUs (AMD EPYC, Intel Xeon).", "rev-vdW-DF2 single point on a slab, with a search for lower electronic states, 3 runs (90 to 102 atoms): 31 to 486 s each on 16 vCPUs (AMD EPYC, Intel Xeon).", "r²SCAN+rVV10 single point on a slab, with a search for lower electronic states, 2 runs (90 to 102 atoms): 119 to 296 s each on 16 vCPUs (AMD EPYC, Intel Xeon).", "optB88-vdW single point on a slab, with a search for lower electronic states, 2 runs (90 to 102 atoms): 33 to 92 s each on 16 vCPUs (AMD EPYC).", "RPBE single point on a slab, with a search for lower electronic states, 2 runs (90 to 102 atoms): 44 to 106 s each on 16 vCPUs (AMD EPYC, Intel Xeon).", "rev-vdW-DF2 force constants of an adsorbate by finite differences in the DFT code, 2 runs (102 atoms): 489 to 564 s each on 16 vCPUs (AMD EPYC)."]}